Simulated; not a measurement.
{"formula": "AgAl5Se8", "space_group": "P-42m", "property": "second-order optical susceptibility", "method": {"name": "r²SCAN perturbation theory to third order, for the electrons at low frequency with the ions held, on the structure from r²SCAN+rVV10", "program": "The DFT code, with our own scripts for the figures over directions", "known_error": "In our tests on 17 crystals with gaps over 1.5 eV in r²SCAN, a main entry was typically 15% from the one measured with infrared light and at worst 3 times it, in NaNO₂, and small entries were far rougher."}, "notes": ["The response has local fields but no excitons, and keeps r²SCAN's own gap, which is about 1.9 eV on its k-mesh, though a mesh can miss the band edges.", "d is half of χ⁽²⁾, in Voigt's notation with x, y and z along a, b and c. Symmetry, and Kleinman's at low frequency, gives the entries that aren't listed, and all change sign in the inverted crystal.", "A powder's d is Kurtz and Perry's root mean square over orientations, which ignores phase matching. The largest d is a size, without its sign.", "Miller's ratio is the powder's d over the cube of the mean linear susceptibility.", "The remaining notes are on the crystal's structure and ground state.", "r²SCAN+rVV10 puts Cu's and Ag's filled d levels too high, so such a compound's gap is typically 0.6 to 1.1 eV too narrow, and can close."], "structure": {"cell": {"a": 5.447, "c": 11.552}, "sites": [["Ag", "1a", 0, 0, 0], ["Al", "1b", 0.5, 0.5, 0.5], ["Al", "4m", 0, 0.5, 0.2562], ["Se", "4n", 0.2362, 0.2362, 0.3885], ["Se", "4n", 0.2689, 0.2689, 0.8611]], "relaxed_in": "r²SCAN+rVV10", "starting_structure": "a calculated one, made by putting other elements into a structure from the Materials Project or the Crystallography Open Database and relaxing it with the learned potential PET-OMat"}, "values": {"powder_d_pm_per_V": 7.4, "largest_d_with_pump_and_harmonic_polarised_alike_pm_per_V": 10.1, "light_polarised_for_that_d": "at θ = 55° from z and φ = 45° from x", "d_pm_per_V": {"d14": -8.75}, "refractive_indices_for_light_polarised": {"across c": 2.373, "along c": 2.38}, "miller_ratio_pm_per_V": 0.074}, "ground_state": {"method": "r²SCAN+rVV10", "program": "dft", "energy_above_hull_meV_per_atom": 14, "magnetic_order": "none"}, "run_times": {"this_property": ["r²SCAN DFPT Raman tensors and χ⁽²⁾ with their ground state (14 atoms, 50 k-points, 196-point k-mesh for the density and further k-points of its own for the field's response): 4.1 min on 16 vCPUs (AMD EPYC)."]}}